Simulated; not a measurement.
{"formula": "Li3LaU2Se6", "space_group": "C2/m", "property": "refractive index and optical absorption", "method": {"name": "r²SCAN by independent particles, moved to HSE06's gap, without excitons, local fields, phonons or spin–orbit coupling", "program": "dft"}, "notes": ["Coordinates of k are in the reciprocal axes of the conventional cell.", "The remaining notes are on the crystal's structure and ground state.", "A partly filled 5f shell has several states in r²SCAN, and a calculation can end in one that is up to 0.1 eV per atom above the lowest, with another gap and another ranking of the magnetic orders.", "The ground state's moments on uranium are the spins alone, without the orbital moments that spin–orbit coupling brings. The real moments on uranium, and their order, may be quite different, or they may vanish.", "r²SCAN puts the filled 5f levels of uranium too high and the empty ones too low, so the real gap may be much wider than r²SCAN's.", "r²SCAN can choose the wrong magnetic order, or give one to a crystal that really has none."], "caution": "Some of these results are doubtful; see the notes after them.", "values": {"refractive_index_at_589_nm": null, "onset_of_direct_absorption_at_1_per_μm_eV": null}, "structure": {"cell": {"a": 7.304, "b": 12.654, "c": 6.971, "beta": 110.39}, "sites": [["Li", "2a", 0, 0, 0], ["Li", "4g", 0, 0.3297, 0], ["La", "2d", 0, 0.5, 0.5], ["U", "4h", 0, 0.1663, 0.5], ["Se", "4i", 0.2469, 0, 0.7602], ["Se", "8j", 0.2444, 0.1699, 0.2418]], "relaxed_in": "r²SCAN", "starting_structure": "a calculated one from the Alexandria database"}, "ground_state": {"method": "r²SCAN", "program": "dft", "energy_above_hull_meV_per_atom": 29, "magnetic_order": "ferromagnetic", "kind_of_order_is_decided_in_this_method": false}, "notes_on_the_results": {"notes": ["The unshifted direct gap is under 0.15 eV. The dipoles grow as one over that gap, and a shift doesn't shrink them, so the absorption near the edge can be far too high. So none of the figures in these notes is given as a value.", "Optical spectrum by independent particles, in the DFT code with r²SCAN, without excitons, local fields, phonons or spin–orbit coupling. Every transition is moved up by 0.65 eV, which makes the least direct gap 0.79 eV, as in HSE06. The band gap in HSE06 is 0.68 eV, and without phonons nothing is absorbed between the two.", "The transition across r²SCAN's least direct gap, at the zone-boundary point k = (0, 1, 0), is weak: its Kane energy 2|p|²/m is 0.44 eV, as a mean over polarisations. The first one at that point whose mean Kane energy is 1 eV or more lies 2.72 eV higher. But absorption is strong just above that gap, from transitions at other k-points, so this one doesn't describe the edge, which is given no Kane energy.", "Averaged over polarisations, absorption reaches 1 per μm (10⁴ cm⁻¹) at 0.79 eV, which is 0.11 eV above the band gap of 0.68 eV, and 10 per μm at 0.84 eV. At 589 nm (2.10 eV) it is 9.8 per μm.", "The polarisations' onsets lie close together: their spread, from where one reaches 1 per μm to where all do, is 0.02 eV.", "Up to 8 eV, the mean ε₂, smoothed by 0.1 eV, has peaks of 7.7 at 0.9 eV, 7.2 at 4.4 eV and 10 at 7.5 eV.", "With the ions held, the mean permittivity is 9.98 in the static limit, for a long-wave index of 3.16 and a birefringence of 0.937. At 589 nm the mean refractive index is 2.18 (1.99 at 26° from b, 2.05 at 25° from a and 2.49 nearly perpendicular to the ab plane), with a birefringence of 0.501. That photon's energy lies above the direct gap, so the index there is the real part of a complex one, and can change fast with the wavelength. The mean index rises by 0.1780 from 656 to 486 nm, for an Abbe number of 6.7, which doesn't count, since the crystal absorbs at or near those wavelengths.", "Sunlight (AM1.5G) offers 61.1 mA/cm² above the band gap of 0.68 eV, of which a film 500 nm thick on a mirror, with no reflection at its front, absorbs 55.1 by direct transitions. With only the radiative loss of a perfect absorber with that gap, the film's efficiency would be 20.5%.", "The shift exceeds the gap that it corrects, so the strength of the absorption near the edge is uncertain. In a magnet one shift for all transitions is crude, and those within an ion's own shell, which colour many such crystals, are missing. Its magnetic order, with its orbitals, has less symmetry than the given structure, and so adds to any difference between polarisations. Domains, or warmth, would average that part out. With uranium, spin–orbit coupling could lower the edge by anything from almost nothing to about 1.2 eV, and no value from this spectrum is corrected for that. If p, d or f levels of uranium form a band edge, spin–orbit coupling mixes them, which can brighten a weak or forbidden transition, though not one that parity forbids. r²SCAN misplaces the f levels of La and uranium, so the transitions from or to them are unreliable.", "The remaining notes are on the crystal's structure and ground state.", "The magnetic order is undecided, since an order that lay near or below parallel spins in rougher runs has no final run on this structure.", "A distortion to a lower symmetry shifts atoms by up to 0.01 Å, which is averaged out in the structure that is given."], "on_the_method": {"known_error": "Our tests don't cover a spectrum that fails its checks."}}, "run_times": {"this_property": ["HSE06 single point with band energies, 3 runs (12 atoms, 3×3×3 k-mesh, spin-polarised): from 16 min to 52 min (both of those: bands at 9 k-points) on 16 vCPUs, summing to 85 min.", "PBEsol+U single point, with its SCF unconverged (12 atoms, 8 k-points, spin-polarised): 80 s on 4 vCPUs (Intel Xeon).", "PBEsol+U single point, 2 runs (12 atoms, 8 k-points, spin-polarised): 19 s to 7.1 min each on 4 vCPUs (Intel Xeon).", "PBEsol+U search for the lowest filling of the orbitals (12 atoms, 8 k-points, spin-polarised, light settings): 5.4 min on 4 vCPUs (Intel Xeon).", "r²SCAN single point with independent-particle optics, with its SCF unconverged, 2 runs (12 atoms, 336 k-points, spin-polarised): 13 min (1 k-point for the optics, 52 empty bands) and 14 min (92 empty bands) on 16 vCPUs (Intel Xeon).", "r²SCAN single point with independent-particle optics, 2 runs (12 atoms, 336 k-points, spin-polarised): 35 min (1 k-point for the optics, 52 empty bands) and 45 min (92 empty bands, k·p interpolation between the k-points) on 32 vCPUs (Intel Xeon).", "Together these used 74 vCPU-hours."]}}